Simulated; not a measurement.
{"series": "Core levels of the products of the adsorption of ethyl compounds, EtX, on bare monoclinic HfO₂(001)", "what_changes": "the head group X", "about": "These values are gathered from the members' own records, and the series may have further members that aren't given here. A pair of members is compared in the methods that have both. The methods disagree on it if two put it in opposite orders, each by more than any stated margin, and it's otherwise too close to tell if one is within that margin. Signs are counted likewise. A percentage is null where the mean size is within the margin. Agreement between methods doesn't show that they're right.", "quantities": [{"quantity": "shift of the named atom's line from the free molecule's, in eV", "methods_and_checks": ["Plane-wave PAW DFT in VASP 6.6.1, as the difference of total energies with and without a core hole, corrected on a surface for the hole's periodic images. Each functional takes the same structure, which r²SCAN+rVV10 in our DFT code relaxed, mostly from a learned potential's proposal. Each element's binding energies are tied to one measured line, so the functionals' agreement on their size shows little, and it's their changes between members that test them. The runs have a frozen core, and on our test molecules r²SCAN's 2p shifts of Al, Si, P and S were on average 6 to 7% larger than all-electron PySCF's, by up to 0.6 eV, and some metals' were off by as large a share or more. A small shift whose initial- and final-state parts nearly cancel can be off by a larger one. A member with unlike atoms of an element gives the sort that its note names. Unless the quantity names an element, that atom can be of another element from one member to the next, as the one that binds comes first. Outside metals each face has its own zero, its vacuum level, so a change of binding energy between faces includes that of their potentials, and spectra wouldn't show it as it stands. Members can differ in their site and coverage, and their own records have the known errors."], "members": [{"member": "EtOH", "note": "1s of O in C2H5O, bonded to C, and to 2 Hf of the surface; counted from free EtOH's O bonded to H and C; its sort is unchecked against measurements", "r²SCAN": -1.53, "HSE06": -1.53, "PBEsol": -1.48}, {"member": "EtSH", "note": "2p3/2 of S in C2H5S, bonded to C, and to 2 Hf of the surface; counted from free EtSH's S bonded to H and C; its sort is unchecked against measurements", "r²SCAN": -1.87, "HSE06": -1.83, "PBEsol": -1.77}], "agreement": {"margin": 0.1, "all methods": {"on_each_member's_sign": {"agree": 2, "disagree": 0}, "on_each_pair's_order": {"agree": 1, "disagree": 0}}, "HSE06 against r²SCAN": {"on_each_member's_sign": {"agree": 2, "disagree": 0}, "on_each_pair's_order": {"agree": 1, "disagree": 0}, "mean_difference": 0.02, "mean_absolute_difference_as_percent_of_the_mean_size": 1.2, "mean_absolute_difference_in_changes_between_members_as_percent_of_their_mean_size": 11.8}, "PBEsol against r²SCAN": {"on_each_member's_sign": {"agree": 2, "disagree": 0}, "on_each_pair's_order": {"agree": 1, "disagree": 0}, "mean_difference": 0.075, "mean_absolute_difference_as_percent_of_the_mean_size": 4.4, "mean_absolute_difference_in_changes_between_members_as_percent_of_their_mean_size": 14.7}}}, {"quantity": "C 1s binding energy from the clean face's vacuum level, in eV", "methods_and_checks": ["Plane-wave PAW DFT in VASP 6.6.1, as the difference of total energies with and without a core hole, corrected on a surface for the hole's periodic images. Each functional takes the same structure, which r²SCAN+rVV10 in our DFT code relaxed, mostly from a learned potential's proposal. Each element's binding energies are tied to one measured line, so the functionals' agreement on their size shows little, and it's their changes between members that test them. The runs have a frozen core, and on our test molecules r²SCAN's 2p shifts of Al, Si, P and S were on average 6 to 7% larger than all-electron PySCF's, by up to 0.6 eV, and some metals' were off by as large a share or more. A small shift whose initial- and final-state parts nearly cancel can be off by a larger one. A member with unlike atoms of an element gives the sort that its note names. Unless the quantity names an element, that atom can be of another element from one member to the next, as the one that binds comes first. Outside metals each face has its own zero, its vacuum level, so a change of binding energy between faces includes that of their potentials, and spectra wouldn't show it as it stands. Members can differ in their site and coverage, and their own records have the known errors."], "members": [{"member": "EtOH", "note": "1s of C in C2H5O, bonded to 2 H, O and C; its sort is unchecked against measurements", "r²SCAN": 291.79, "HSE06": 291.83, "PBEsol": 291.76}, {"member": "EtSH", "note": "1s of C in C2H5S, bonded to 2 H, C and S; its sort is unchecked against measurements", "r²SCAN": 290.4, "HSE06": 290.44, "PBEsol": 290.41}], "agreement": {"margin": 0.1, "all methods": {"on_each_member's_sign": {"agree": 2, "disagree": 0}, "on_each_pair's_order": {"agree": 1, "disagree": 0}}, "HSE06 against r²SCAN": {"on_each_member's_sign": {"agree": 2, "disagree": 0}, "on_each_pair's_order": {"agree": 1, "disagree": 0}, "mean_difference": 0.04, "mean_absolute_difference_as_percent_of_the_mean_size": 0.0, "mean_absolute_difference_in_changes_between_members_as_percent_of_their_mean_size": 0.0}, "PBEsol against r²SCAN": {"on_each_member's_sign": {"agree": 2, "disagree": 0}, "on_each_pair's_order": {"agree": 1, "disagree": 0}, "mean_difference": -0.01, "mean_absolute_difference_as_percent_of_the_mean_size": 0.0, "mean_absolute_difference_in_changes_between_members_as_percent_of_their_mean_size": 2.9}}}, {"quantity": "shift from the substrate's own line, of a surface atom that the species has changed, in eV", "methods_and_checks": ["Plane-wave PAW DFT in VASP 6.6.1, as the difference of total energies with and without a core hole, corrected on a surface for the hole's periodic images. Each functional takes the same structure, which r²SCAN+rVV10 in our DFT code relaxed, mostly from a learned potential's proposal. Each element's binding energies are tied to one measured line, so the functionals' agreement on their size shows little, and it's their changes between members that test them. The runs have a frozen core, and on our test molecules r²SCAN's 2p shifts of Al, Si, P and S were on average 6 to 7% larger than all-electron PySCF's, by up to 0.6 eV, and some metals' were off by as large a share or more. A small shift whose initial- and final-state parts nearly cancel can be off by a larger one. A member with unlike atoms of an element gives the sort that its note names. Unless the quantity names an element, that atom can be of another element from one member to the next, as the one that binds comes first. Outside metals each face has its own zero, its vacuum level, so a change of binding energy between faces includes that of their potentials, and spectra wouldn't show it as it stands. Members can differ in their site and coverage, and their own records have the known errors."], "members": [{"member": "EtOH", "note": "4f7/2 of surface Hf bonded to 5 O, and to O of the species; its sort is unchecked against measurements", "r²SCAN": 0.04, "HSE06": 0.05, "PBEsol": 0.05}, {"member": "EtSH", "note": "4f7/2 of surface Hf bonded to 5 O, and to S of the species; its sort is unchecked against measurements", "r²SCAN": -0.18, "HSE06": -0.17, "PBEsol": -0.16}], "agreement": {"margin": 0.1, "all methods": {"on_each_member's_sign": {"agree": 1, "disagree": 0, "too_close_to_tell": 1}, "on_each_pair's_order": {"agree": 1, "disagree": 0}}, "HSE06 against r²SCAN": {"on_each_member's_sign": {"agree": 1, "disagree": 0, "too_close_to_tell": 1}, "on_each_pair's_order": {"agree": 1, "disagree": 0}, "mean_difference": 0.01, "mean_absolute_difference_as_percent_of_the_mean_size": 9.1, "mean_absolute_difference_in_changes_between_members_as_percent_of_their_mean_size": 0.0}, "PBEsol against r²SCAN": {"on_each_member's_sign": {"agree": 1, "disagree": 0, "too_close_to_tell": 1}, "on_each_pair's_order": {"agree": 1, "disagree": 0}, "mean_difference": 0.015, "mean_absolute_difference_as_percent_of_the_mean_size": 13.6, "mean_absolute_difference_in_changes_between_members_as_percent_of_their_mean_size": 4.5}}}]}